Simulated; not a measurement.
{"formula": "BaPdNp2S4", "space_group": "Cmcm", "property": "Bader charges", "method": {"name": "r²SCAN, with Bader's analysis of the density", "program": "our DFT code", "known_error": "In our tests on over 100 crystals, our DFT code's and VASP's mean charges of an element differed by 0.01 e in the median, and by about 0.3 e at most, in perchlorates, where our DFT code's match a calculation with all the electrons."}, "notes": ["Sites are numbered by element in the order of the structure's list, and are given only where an element's atoms differ by 0.05 e or more.", "A Bader charge is not an oxidation state: in a salt it's usually smaller, and in an alloy it also counts how the atoms share the space.", "Our own script averages the atoms' charges, and gives any maximum of the density on a bond between two like atoms of a non-metal or metalloid to those atoms.", "The values leave out spin–orbit coupling.", "The remaining notes are on the crystal's structure and ground state.", "A partly filled 5f shell has several states in r²SCAN, and a calculation can end in one that is up to 0.1 eV per atom above the lowest, with another gap and another ranking of the magnetic orders.", "The ground state's moments on neptunium are the spins alone, without the orbital moments that spin–orbit coupling brings. The real moments on neptunium, and their order, may be quite different, or they may vanish.", "r²SCAN puts the filled 5f levels of neptunium too high and the empty ones too low, so the real gap may be much wider than r²SCAN's.", "With spin–orbit coupling a gap in r²SCAN is usually too narrow, so it needn't be nearer the real one than the gap without.", "r²SCAN can choose the wrong magnetic order, or give one to a crystal that really has none."], "values": {"mean_charges_e": {"Ba": 1.46, "Pd": -0.12, "Np": 1.82, "S": -1.25}, "charges_of_unlike_sites_e": {"S1": -1.35, "S2": -1.14, "S3": -1.25}, "mean_basin_volumes_Å3": {"Ba": 26.1, "Pd": 19.8, "Np": 20.9, "S": 27.0}}, "structure": {"cell": {"a": 4.106, "b": 13.703, "c": 13.914}, "sites": [["Ba", "4c", 0, 0.1124, 0.25], ["Pd", "4c", 0, 0.8431, 0.25], ["Np", "8f", 0, 0.367, 0.0672], ["S", "4a", 0, 0, 0], ["S", "4c", 0, 0.4469, 0.25], ["S", "8f", 0, 0.2691, 0.6112]], "relaxed_in": "r²SCAN", "starting_structure": "a calculated one from the Alexandria database"}, "ground_state": {"method": "r²SCAN", "program": "our DFT code", "energy_above_hull_meV_per_atom": 0, "magnetic_order": "antiferromagnetic"}, "run_times": {"this_property": ["Our DFT code, r²SCAN single point with Bader charges (16 atoms, 96 k-points, spin-polarised): 2.5 min on 16 vCPUs (Intel Xeon)."]}}